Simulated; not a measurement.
{"formula": "LaSe2F", "space_group": "P-1", "property": "elastic stiffness", "method": {"name": "r²SCAN, from the stresses under strains of about 1% with the atoms relaxed, at 0 K", "program": "dft", "known_error": "In our tests of r²SCAN on semiconductors and insulators without moments, the bulk modulus was typically 6% from the measured one (167 crystals), and the shear modulus 4%, mostly too high (57)."}, "notes": ["The constants are the independent ones, in Voigt's notation, with x along a and y in the plane of a and b.", "The first three moduli are a polycrystal's, as Hill's means of Reuss's and Voigt's bounds, and they give the sound speeds and the Debye temperature. The hydrostatic bulk modulus is a single crystal's, in the limit of zero pressure. The minimum conductivity is Cahill's estimate of what vibrations alone would carry in the same solid fully disordered, at high temperature, and isn't the crystal's.", "An elastically stable crystal can still have unstable vibrations.", "The remaining notes are on the crystal's structure and ground state.", "The gap in r²SCAN is typically 20 to 30% too narrow, by our tests."], "caution": "Some of these results are doubtful; see the notes after them.", "structure": {"cell": {"a": 4.219, "b": 5.843, "c": 8.449, "alpha": 94.98, "beta": 97.52, "gamma": 110.47}, "sites": [["La", "2i", 0.2049, 0.0214, 0.2928], ["Se", "2i", 0.0732, 0.5409, 0.6457], ["Se", "2i", 0.4815, 0.1938, 0.9745], ["F", "2i", 0.315, 0.085, 0.5815]], "relaxed_in": "r²SCAN", "starting_structure": "a calculated one from the Alexandria database"}, "values": {"bulk_modulus_GPa": 47.4, "shear_modulus_GPa": 21.4, "young_modulus_GPa": 55.7, "poisson_ratio": 0.3, "elastically_stable": true, "elastic_constants_GPa": {"C11": 101, "C12": 27.2, "C13": 33.3, "C22": 83.2, "C23": 10.5, "C33": 127, "C44": 10.3, "C55": 22.8, "C66": 18.7, "C14": 2.1, "C15": -9.9, "C16": -0.8, "C24": 1.2, "C25": -1.9, "C26": -0.4, "C34": 2.5, "C35": -11.5, "C36": 2.7, "C45": 7.3, "C46": 0.0, "C56": -0.7}, "density_g_per_cm3": 5.48, "hydrostatic_bulk_modulus_GPa": 44.4, "bulk_modulus_bounds_GPa": [44.4, 50.4], "shear_modulus_bounds_GPa": [16.3, 26.4], "universal_anisotropy_index": 3.2, "bulk_over_shear_modulus": 2.22, "young_moduli_along_x_y_z_GPa": [81.1, 75.8, 110], "linear_compressibilities_along_x_y_z_per_TPa": [6.47, 9.48, 6.57], "longitudinal_sound_speed_km_per_s": 3.72, "transverse_sound_speed_km_per_s": 1.97, "mean_sound_speed_km_per_s": 2.21, "debye_temperature_K": 228, "minimum_lattice_thermal_conductivity_W_per_m_K": 0.51}, "ground_state": {"method": "r²SCAN", "program": "dft", "energy_above_hull_meV_per_atom": 67, "magnetic_order": "none"}, "notes_on_the_results": {"notes": ["The crystal is so anisotropic that its polycrystal's shear modulus, and what follows from that, is only a rough guide."]}, "run_times": {"this_property": ["r²SCAN relaxation in a fixed cell for the elastic constants, 13 runs (8 atoms, 105 k-points): from 10 s to 20 s (both of those: 4 steps) on 16 vCPUs (AMD EPYC), summing to 2.9 min."]}}